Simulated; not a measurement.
{"formula": "Cs2Cu2AuI6", "space_group": "C2/m", "property": "electric field gradients and quadrupole couplings", "method": {"name": "r²SCAN+rVV10", "program": "dft", "known_error": "These runs use the DFT code's usual PAW data, as the ground state did."}, "notes": ["The gradients are for atoms at rest. Vzz is the tensor's principal value of largest size. A coupling is the size of eQVzz/h, for the isotope's tabulated quadrupole moment Q (Stone, IAEA, INDC(NDS)-0833, 2021). A site's number counts its element's sites in the structure's order.", "Spin–orbit coupling is left out, which can move the gradients at and beside Au and I. In our tests it moved some heavy elements' by next to nothing, and Bi's in Bi₂Se₃ by over half.", "The gradients are those of the magnetic state, whose order, uneven filling of the orbitals or slight distortion can give a site a gradient or an asymmetry that the structure's symmetry forbids. Where it makes a site's atoms differ, the largest is given. An NQR line leaves out the hyperfine field of that order, which would split it.", "The remaining notes are on the crystal's structure and ground state.", "r²SCAN binds monovalent Cu in halides too weakly against divalent Cu and the metal, by 0.3 to 0.5 eV for each Cu atom in our tests against measurement. So it makes the real CuCl, CuBr and CuI unstable, and halides with less Cu too stable.", "r²SCAN+rVV10 can choose the wrong magnetic order, or give one to a crystal that really has none."], "caution": "The crystal's structure or ground state is in some doubt; see the notes after the results.", "structure": {"cell": {"a": 15.382, "b": 7.865, "c": 6.825, "beta": 96.3}, "sites": [["Cs", "4i", 0.1924, 0, 0.7238], ["Cu", "4i", 0.4773, 0, 0.2918], ["Au", "2a", 0, 0, 0], ["I", "4i", 0.3139, 0, 0.2478], ["I", "8j", 0.0739, 0.2442, 0.259]], "relaxed_in": "r²SCAN+rVV10", "starting_structure": "a calculated one from the Alexandria database"}, "values": {"sites": {"Cs": {"Vzz_1e21_V_per_m2": 3.85, "asymmetry": 0.14, "isotope": "133Cs", "quadrupole_coupling_size_MHz": 0.32, "highest_NQR_line_MHz": 0.068}, "Cu": {"Vzz_1e21_V_per_m2": 7.05, "asymmetry": 0.28, "isotope": "63Cu", "quadrupole_coupling_size_MHz": 37.5, "highest_NQR_line_MHz": 19.0}, "Au": {"Vzz_1e21_V_per_m2": 32.5, "asymmetry": 0.0, "Vzz_axis": "at 88° to its shortest bond (to I)", "isotope": "197Au", "quadrupole_coupling_size_MHz": 430, "highest_NQR_line_MHz": 215}, "I1": {"Vzz_1e21_V_per_m2": 24.9, "asymmetry": 0.0, "isotope": "127I", "quadrupole_coupling_size_MHz": 414, "highest_NQR_line_MHz": 124}, "I2": {"Vzz_1e21_V_per_m2": 52.0, "asymmetry": 0.59, "isotope": "127I", "quadrupole_coupling_size_MHz": 864, "highest_NQR_line_MHz": 245}}}, "ground_state": {"method": "r²SCAN+rVV10", "program": "dft", "energy_above_hull_meV_per_atom": 64, "magnetic_order": "antiferromagnetic"}, "notes_on_the_results": {"notes": ["By Löwdin's projections in the DFT code, Au's d orbitals hold 9.68 electrons, and dxy + dx²−y² − (dxz + dyz)/2 − dz² is −0.14, with z along the axis of Vzz. These counts move charge from anions to cations, so they compare only between sites with like neighbours, and to about 0.03 electron. A positive imbalance makes Vzz more positive, but uneven p orbitals, which aren't counted, often outweigh it.", "The gradient at Au is less sure than the known error says. Those of linear gold(I) were 11 to 38% too small, and those of square-planar gold(III) up to 1.9 mm/s off, most of all where the measured one is near zero.", "The remaining notes are on the crystal's structure and ground state.", "The crystal's relaxation moved far from the starting structure.", "The ground state's band edges weren't searched for again with spin–orbit coupling, so its gap with that may be too wide.", "In r²SCAN+rVV10, a gap as narrow as this crystal's is often half the real one, or less."]}, "run_times": {"this_property": ["r²SCAN+rVV10 single point with electric field gradients (22 atoms, 128 k-points, spin-polarised): 7.2 min on 16 vCPUs (Intel Xeon).", "r²SCAN+rVV10 single point (22 atoms, 128 k-points, spin-polarised): 11 min on 16 vCPUs (Intel Xeon).", "Together these used 4.8 vCPU-hours."]}}